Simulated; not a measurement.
{"property": "binding energies and charge levels of a defect pair", "host": "zinc-blende BAs", "formula": "BAs", "space_group": "F-43m", "defect": "As on a site of B next to Si on a site of B", "symbol": "As_B–Si_B", "method": "The defects' values and the gaps are calculated by DFT, and not measured. The main ones are the hybrid HSE06's, with r²SCAN's beside them where those were obtained. The program is the DFT code, a plane-wave PAW code, at 420 eV, with one mean-value k-point in each supercell. In every functional the cell is held at r²SCAN's lattice, and the host's sites and the distances between them are r²SCAN's. At each charge r²SCAN relaxed many starts in the small cell (sites, bonds made or broken, spins and random moves), and the best of those in the main cell. HSE06 then relaxed the best few at the charges that might be stable, with further starts where a carrier might settle on one atom. In the main cell the lowest states' energies add r²SCAN's change from that k-point to a 2×2×2 mesh. Charged cells have Kumagai and Oba's correction (Phys. Rev. B 89, 195205), by our own code, with the static permittivity. Band edges are the perfect crystal's in the same functional, a hybrid's from a coarse mesh plus r²SCAN's change to a fine one, and they aren't shifted to the measured gap. As a check of the size, r²SCAN's lowest structures were relaxed again in the large cell. There is no spin–orbit coupling, dispersion term or vibrational energy. Each run's spin is collinear and fixed. Open shells with no net spin were tried only on dangling bonds in a covalent crystal, or where some moments had turned over by themselves. Holes on separate anions were mostly tried only with parallel spins, so their net spin is undecided.", "known_error": "Against 60 measured levels of pairs, most of them in Si and none a deep one in an oxide, this method's HSE06 missed by 0.09 eV on average and by at most 0.42, so close levels or spins may be in the wrong order, and 14 of the 60 came out metastable or at or beyond a band's edge. Against 18 measured binding energies HSE06 missed by 0.21 eV on average and by at most 0.74, nearly always binding too strongly. Other functionals' values weren't checked against measurements. Levels in wide-gap oxides and nitrides are probably less sure, since they move with the share of exact exchange. The large cell moved about 95% of r²SCAN's levels and bindings by 0.09 eV or less, though it tends to move a layered host's further. Searching 61 defects again, with three times the random moves, found a lower state in HSE06 for 5 of them, by 0.2 to 0.5 eV, and at 7 of 183 stable charges.", "definitions": "The two parts are nearest neighbours of their kinds of site, and an interstitial lies beside its partner or on an atom beside it. A binding energy is the separate parts' energy less the pair's, so it's positive where they attract. At a fixed charge the parts share it in the cheapest way that their counted states allow, which may leave a hole (h⁺) or an electron (e⁻) to the crystal. At a given Fermi level each has its own stable charge, and electrons come and go at that level. A neutral defect is the lowest of its neutral state and its charged ones with their carriers given to the crystal, at the band's edge or self-trapped. Each charge has the lowest sites, shape and spin that were found for it, so a level may join states on unlike sites. Levels are thermodynamic. Stable charges, structures and unlabelled values are HSE06's. A level at or just beyond an edge is of a localised state, and may lie inside the real gap, above all where HSE06's is too narrow. Another functional's values are for the same charges, from its own valence band, and may lie outside its own gap. They're left out where no such state was obtained in it, or its lowest isn't counted. A state isn't counted if a carrier has over 30% of its weight spread on the far half of the atoms, so shallow, hydrogen-like levels are missing, and such a donor or acceptor shows as charged across the gap. Nor is one in which the host breaks down at an extreme charge, by joining its anions with more holes than the parts bring or by further atoms leaving their sites, though most that have a milder charge's shape do count, as do most pairs with v_O at +2. Such states weren't searched in full. A state's energy is its cell's less the perfect cell's, with its electrons exchanged at the valence band's top and no reservoir for its atoms. Its nearest atoms are in Å from its middle. An atom's moment is the spin in its share of the cell, which can be a neighbour's dangling bond's. A small v is a vacancy.", "notes_with_values_in_HSE06_unless_they_name_another_method": [], "band_gap_eV": {"HSE06": 1.83, "r2SCAN": 1.38}, "binding_energies": {"at_fixed_charge": [{"reaction": "As_B(+2) + Si_B(+1) → As_B–Si_B(+3)", "binding_eV": {"HSE06": -0.9, "r2SCAN": -0.88, "r2SCAN_in_the_large_cell": -0.86}}, {"reaction": "As_B(+1) + Si_B(+1) → As_B–Si_B(+2)", "binding_eV": {"HSE06": -0.49, "r2SCAN": -0.48, "r2SCAN_in_the_large_cell": -0.46}}, {"reaction": "As_B(0) + Si_B(+1) → As_B–Si_B(+1)", "binding_eV": {"HSE06": -0.04, "r2SCAN": -0.09, "r2SCAN_in_the_large_cell": -0.08}}, {"reaction": "As_B(0) + Si_B(+1) + e⁻ → As_B–Si_B(0)", "binding_eV": {"HSE06": 0.36}}, {"reaction": "As_B(0) + Si_B(+1) + 2 e⁻ → As_B–Si_B(-1)", "binding_eV": {"HSE06": 0.6}}], "by_fermi_level_in_HSE06": [{"fermi_level": "the valence band's top", "reaction": "As_B(+2) + Si_B(+1) → As_B–Si_B(+3)", "binding_eV": {"HSE06": -0.9}}, {"fermi_level": "mid-gap", "reaction": "As_B(+1) + Si_B(+1) + e⁻ → As_B–Si_B(+1)", "binding_eV": {"HSE06": -0.42}}, {"fermi_level": "the conduction band's bottom", "reaction": "As_B(0) + Si_B(+1) + 2 e⁻ → As_B–Si_B(-1)", "binding_eV": {"HSE06": 0.6}}], "between_neutral_defects_in_HSE06": {"binding_eV": {"HSE06": 0.36}, "with_their_carriers_in_the_crystal": ["Si_B(+1)"]}, "further_apart_in_r2SCAN": {"charge": 3, "about": "Some pairings beyond nearest neighbours, on the nearest pair's kinds of site, each relaxed once at its spin, with no search. A negative energy means that it's bound more strongly.", "pairings": [{"sites_apart_Å": 4.78, "energy_above_the_nearest_pair_eV": {"r2SCAN": -0.25}}]}}, "stable_charges_in_HSE06": [3, 2, 1, 0, -1], "charge_transition_levels": [{"transition": "(+3/+2)", "above_valence_band_eV": {"HSE06": 0.42, "r2SCAN": 0.07, "r2SCAN_in_the_large_cell": 0.06}, "below_conduction_band_in_HSE06_eV": 1.41}, {"transition": "(+2/+1)", "above_valence_band_eV": {"HSE06": 0.85, "r2SCAN": 0.55, "r2SCAN_in_the_large_cell": 0.53}, "below_conduction_band_in_HSE06_eV": 0.98}, {"transition": "(+1/0)", "above_valence_band_eV": {"HSE06": 1.43, "r2SCAN": 1.08, "r2SCAN_in_the_large_cell": 1.08}, "below_conduction_band_in_HSE06_eV": 0.4}, {"transition": "(0/-1)", "above_valence_band_eV": {"HSE06": 1.58, "r2SCAN": 1.28, "r2SCAN_in_the_large_cell": 1.27}, "below_conduction_band_in_HSE06_eV": 0.24}], "parts_alone": {"As_B": {"stable_charges_in_HSE06": [2, 1, 0], "charge_transition_levels": [{"transition": "(+2/+1)", "above_valence_band_eV": {"HSE06": 0.83, "r2SCAN": 0.47, "r2SCAN_in_the_large_cell": 0.46}, "below_conduction_band_in_HSE06_eV": 1.0}, {"transition": "(+1/0)", "above_valence_band_eV": {"HSE06": 1.3, "r2SCAN": 0.94, "r2SCAN_in_the_large_cell": 0.91}, "below_conduction_band_in_HSE06_eV": 0.53}]}, "Si_B": {"stable_charges_in_HSE06": [1], "charge_transition_levels": []}}, "states": [{"method": "HSE06, with r²SCAN's change to the finer mesh in its energy", "charge": 3, "stable_for_fermi_levels_eV": [0.0, 0.42], "net_spin_μB": 0, "structure": "One As lies on a 4-fold site of B, with 4 As at 2.35 to 2.36 Å. One Si lies on a 4-fold site of B, with 4 As at 2.27 to 2.29 Å. Those two atoms are 3.50 Å apart.", "energy_eV": {"HSE06": -5177.853}, "of_which_Kumagai_Oba_correction_eV": 1.614, "nearest_atoms": ["As 0.01 1.23 1.24", "Si -0.01 -1.23 -1.24", "As 1.36 -2.52 -2.53", "As -1.29 0.14 -2.52", "As -1.29 -2.52 0.14", "As 1.52 -0.03 -0.04", "As 1.39 2.58 2.57", "As -1.33 2.58 -0.16", "As -1.34 -0.16 2.58"]}, {"method": "HSE06, with r²SCAN's change to the finer mesh in its energy", "charge": 2, "stable_for_fermi_levels_eV": [0.42, 0.85], "net_spin_μB": 1, "structure": "One As lies on a 4-fold site of B, with 4 As at 2.37 to 2.41 Å. One Si lies on a 4-fold site of B, with 4 As at 2.27 to 2.28 Å. Those two atoms are 3.41 Å apart. Its largest moments, in μB, are 0.17 on As, 0.14 on As and 0.14 on As.", "energy_eV": {"HSE06": -5177.435}, "of_which_Kumagai_Oba_correction_eV": 0.8, "nearest_atoms": ["As -1.21 0.02 1.20", "Si 1.21 -0.02 -1.20", "As 2.51 -1.35 -2.51", "As 0.05 -1.60 -0.05", "As 2.49 1.29 0.16", "As -0.16 1.29 -2.49", "As -2.57 -1.36 2.57", "As 0.16 1.37 2.64", "As -2.64 1.37 -0.16"]}, {"method": "HSE06, with r²SCAN's change to the finer mesh in its energy", "charge": 1, "stable_for_fermi_levels_eV": [0.85, 1.43], "net_spin_μB": 0, "structure": "One As lies on a 4-fold site of B, with 4 As at 2.39 to 2.63 Å. One Si lies on a 4-fold site of B, with 4 As at 2.21 to 2.28 Å. Those two atoms are 3.33 Å apart.", "energy_eV": {"HSE06": -5176.588}, "of_which_Kumagai_Oba_correction_eV": 0.258, "nearest_atoms": ["As 1.19 0.05 1.17", "Si -1.19 -0.05 -1.17", "As -0.27 1.73 -0.23", "As -2.48 1.28 -2.47", "As -2.45 -1.36 0.21", "As 0.19 -1.36 -2.43", "As 2.61 1.29 2.63", "As 2.64 -1.42 -0.05", "As -0.06 -1.38 2.63"], "next_state_found": {"method": "HSE06, with r²SCAN's change to the finer mesh in its energy", "higher_by_eV": {"HSE06": 0.04}, "net_spin_μB": 0, "structure": "One As lies on a 4-fold site of B, with 4 As at 2.40 to 2.46 Å. One Si lies on a 4-fold site of B, with 4 As at 2.27 to 2.29 Å. Those two atoms are 3.21 Å apart."}}, {"method": "HSE06, with r²SCAN's change to the finer mesh in its energy", "charge": 0, "stable_for_fermi_levels_eV": [1.43, 1.58], "net_spin_μB": 1, "structure": "One As lies 0.58 Å from a 4-fold site of B, with 4 As at 2.37 to 2.69 Å and 1 Si at 2.63 Å. One Si lies on a 4-fold site of B, with 5 As at 2.28 to 2.63 Å. Those two atoms are 2.63 Å apart. Its largest moments, in μB, are 0.14 on As, 0.13 on As and 0.12 on As.", "energy_eV": {"HSE06": -5175.16}, "of_which_Kumagai_Oba_correction_eV": 0, "nearest_atoms": ["As -0.93 0.09 0.93", "Si 0.93 -0.09 -0.93", "As 0.00 -1.94 0.01", "As 2.40 1.20 0.26", "As -0.26 1.20 -2.39", "As 2.34 -1.37 -2.34", "As 0.06 1.28 2.73", "As -2.73 1.28 -0.06", "As -2.54 -1.35 2.54"]}, {"method": "HSE06, with r²SCAN's change to the finer mesh in its energy", "charge": -1, "stable_for_fermi_levels_eV": [1.58, 1.83], "net_spin_μB": 0, "structure": "One As lies 0.63 Å from a 4-fold site of B, with 4 As at 2.38 to 2.73 Å and 1 Si at 2.50 Å. One Si lies on a 4-fold site of B, with 5 As at 2.27 to 2.50 Å. Those two atoms are 2.50 Å apart. Of the host's other atoms, these have drawn together: As–As from 3.38 to 2.76 Å and As–As from 3.38 to 2.74 Å.", "energy_eV": {"HSE06": -5173.576}, "of_which_Kumagai_Oba_correction_eV": 0.015, "nearest_atoms": ["As -0.88 0.02 -0.89", "Si 0.88 -0.02 0.89", "As 0.19 2.04 0.25", "As 2.39 -1.28 -0.24", "As -0.27 -1.27 2.41", "As 0.00 -1.31 -2.66", "As -2.66 -1.27 0.02", "As 2.30 1.30 2.33", "As -2.61 1.30 -2.57"]}], "search": {"charges_tried": [-3, -2, -1, 0, 1, 2, 3, 4, 5], "r2SCAN_relaxations_in_the_small_cell": 377, "r2SCAN_relaxations_in_the_main_cell": 36, "HSE06_relaxations": 16}, "host_crystal": {"lattice": "relaxed in r²SCAN", "primitive_cell_Å": ["2.3919 -2.3919 0.0000", "-2.3919 0.0000 -2.3919", "2.3919 2.3919 0.0000"], "atoms_Å": ["B 0.0000 0.0000 0.0000", "As 1.1960 -1.1960 -1.1960"], "static_permittivity_in_r2SCAN_xx_yy_zz": [9.4, 9.4, 9.4], "supercells": {"small": {"atoms": 64, "nearest_image_Å": 9.6}, "main": {"atoms": 216, "nearest_image_Å": 14.4, "matrix": [[-3, 0, 3], [-3, 0, -3], [-3, -6, -3]], "k_point": [0.23, -0.23, -0.25]}, "large": {"atoms": 512, "nearest_image_Å": 19.1}}}, "run_times": ["search of many r²SCAN relaxations, four at a time, in the small cell, 13 runs (64 atoms): 223 to 1,164 s each on 16 vCPUs (AMD EPYC, Intel Xeon).", "r²SCAN relaxation, in the main cell, 38 runs: 4 to 13 s each on one H100.", "HSE06 band edges, in the primitive cell (2 atoms): 8 s on 32 vCPUs (AMD EPYC).", "r²SCAN band edges, in the primitive cell, 2 runs (2 atoms): 6 to 22 s each on 32 vCPUs (AMD EPYC).", "HSE06 relaxation, in the main cell, 17 runs: 8 to 26 s each on one H100.", "r²SCAN single point, in the main cell on 2×2×2 k-points, 16 runs: 6 to 11 s each on one H100.", "r²SCAN single point, in the main cell, 6 runs: 4 to 5 s each on one H100.", "r²SCAN relaxation, in the large cell, 6 runs: 9 to 22 s each on one H100."]}